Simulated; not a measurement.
{"formula": "KOH", "space_group": "P2_1/c", "property": "relaxed structure and ground state", "method": {"name": "optB88-vdW", "program": "VASP 6.6.1", "in_general": "The crystal is relaxed with density functional theory in VASP, a plane-wave PAW code, using optB88-vdW, a nonlocal van der Waals functional, with spin. DFT starts from a learned potential's guess (PET-MAD or PET-OMat) where that lies near the starting structure, and from the starting structure too where the guess goes far. A few collinear magnetic orders are tried wherever a moment survives, and the relaxation keeps the starting symmetry unless such an order lowers it. All this is at 0 K, for perfectly ordered crystals, without zero-point energy, spin–orbit coupling or a Hubbard U. VASP gives the energies, forces and stresses, and our own optimiser moves the atoms and the cell, with the stress corrected for the finite cutoff.", "caveats": ["When hot, KOH is cubic, with its OH ions oriented at random. This is an ordered monoclinic form."]}, "structure": {"cell": {"a": 5.623, "b": 3.938, "c": 7.849, "beta": 110.67}, "sites": [["K", "4e", 0.2176, 0.2488, 0.4301], ["O", "4e", 0.2877, 0.7298, 0.199], ["H", "4e", 0.4323, 0.6123, 0.7331]], "relaxed_in": "optB88-vdW", "starting_structure": "a measured one, of the deuterated compound, from the Crystallography Open Database", "before_relaxation": {"space_group": "P2_1/c", "cell": {"a": 5.903, "b": 3.942, "c": 7.922, "beta": 113.95}, "sites": [["K", "4e", 0.205, 0.243, 0.441], ["O", "4e", 0.266, 0.736, 0.211], ["H", "4e", 0.431, 0.639, 0.737]]}}, "values": {"volume_Å3_per_atom": 13.55, "density_g_per_cm3": 2.29, "formation_energy_eV_per_atom": -1.479, "band_gap_eV": 3.93, "least_direct_gap_eV": 3.95, "magnetic_order": "none"}, "measured": ["Measured at an unlisted temperature: a = 5.903 Å, b = 3.942 Å, c = 7.922 Å and β = 113.95° (Mach et al., Zeitschrift für anorganische und allgemeine Chemie 553, 187, 1987; COD 1538672). That crystal had deuterium in place of hydrogen. The relaxed volume is 3.5% smaller. In the measured cell, the relaxed fractional coordinates put every atom within 0.19 Å of its measured place."], "notes_on_the_results": {"notes": ["Relaxed KOH: space group P2_1/c, 12 atoms in the primitive cell, 13.55 Å³ per atom, 2.29 g/cm³", "Neighbours: K has 7 O (5 at 2.66 to 2.87 and 2 at 3.24 to 3.28 Å). O has 1 H at 0.98 Å and 7 K (5 at 2.66 to 2.87 and 2 at 3.24 to 3.28 Å). H has 1 O at 0.98 Å, and faces 1 O at 2.00 Å (O–H···O 177°). The shortest K–K distance is 3.56 Å.", "The strongest bonds, judged by their lengths, form layers, but the longer bonds between those, of which the shortest is K–O at 3.24 Å, add up to enough for the network to count as three-dimensional.", "DFT ends in this structure both from the starting structure and from a learned potential's guess.", "Formation energy: −1.479 eV per atom, from bcc K (space group Im-3m), O₂ molecules and H₂ molecules.", "Magnetism: no moments survive from a start with parallel spins.", "Band gap (optB88-vdW): 3.93 eV, indirect, from the zone-boundary point k = (0.5, 0, 0) to Γ. The least direct gap is 3.95 eV, at Γ. Here k is in the reciprocal axes of the conventional cell."]}, "run_times": {"this_calculation": ["VASP, optB88-vdW single point, 3 runs (12 atoms): from 34 s (36 k-points, spin-polarised, light settings) to 63 s (120 k-points) on 16 vCPUs (AMD EPYC), summing to 2.2 min.", "The learned potential PET-OMat, finite-difference Hessian to precondition DFT's relaxation, 3 runs (12 atoms): 9 to 11 s each on 4 vCPUs (Intel Xeon), summing to 30 s.", "VASP, optB88-vdW relaxation, 3 runs (12 atoms): from 96 s (36 k-points, 5 steps) to 3.3 min (24 k-points, 8 steps) on 16 vCPUs, summing to 6.7 min.", "VASP, optB88-vdW single point with band energies (12 atoms, 60 k-points, bands at 156 k-points): 2.0 min on 16 vCPUs (Intel Xeon).", "Together these used 2.9 vCPU-hours."]}}